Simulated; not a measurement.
{"step": "AlH(hfac)* → AlH* + hfac*", "abbreviations": {"hfac": "hexafluoroacetylacetonate, C5HO2F6"}, "face": "θ-CuAl₂(001)", "about": "Part of a network of reactions for the thermal atomic layer deposition of CuAl2 on itself. The slab was cut from the crystal at rev-vdW-DF2's lattice (a = 6.044, c = 4.870 Å), and is 7.1 Å thick, with its lowest 55% of atoms held and Al outermost. In rev-vdW-DF2 it had the lowest surface energy of 29 endings of 9 low-index faces that aren't polar, each in its smallest cell, at chemical potentials midway between those of the film's equilibria with its two neighbouring solids. In rev-vdW-DF2's tests of this slab with Cl, CO and an adatom, a finer k-mesh than the energies' moved an energy of adsorption by up to 0.07 eV (5.8%), a wider cell (where the site was the same) by 0.02 eV (1.8%), and more held layers by 0.10 eV (8.0%), where the percentages are of those energies' mean size. The film is taken to be this form of the crystal, though it may grow in another, or be amorphous.", "method": "Plane-wave PAW DFT in our DFT code. rev-vdW-DF2 made the structures and vibrations, from starts that learned potentials proposed, and r²SCAN+rVV10, optB88-vdW and RPBE are single points on those structures. optB88-vdW is close kin to rev-vdW-DF2, so their agreement shows little, and RPBE has no dispersion, so it binds large fragments too weakly. A star marks what is adsorbed. Each fragment is alone in its cell on a clean face, where a film that grows is crowded and rough. Energies are electronic, with no zero-point energy unless they say so. The slab is Al80Cu30, with its lowest 60 atoms held, in a cell of 1.83 nm² by 25 Å, with a dipole correction. Its k-mesh is 2×2 shifted for structures and 3×3 for energies, which are extrapolated from a Gaussian smearing of 0.2 eV. Each energy had a search for lower electronic states. rev-vdW-DF2's also tested for a magnet, and the other methods have spin only where it found one. Wavenumbers are with the slab held still, so by the reduced mass the stretch of a bond to one of its atoms is too low, by up to about half where that atom is much the lighter. Reactants and products are each at their lowest found, and apart, from runs that aren't among those timed here. Atoms count as bonded within 1.22 times the sum of their covalent radii plus 0.1 Å, and hollows of different stacking aren't told apart.", "search": "The learned potential PET-MAD began 32 scans, and refined the lowest, which it also tried at 24 other places. Another learned potential climbed from 32 copies of the lowest tops. DFT tried 3 of the lowest paths, and a lower one may exist. Moves between sites and conformers are taken to be faster than the step. One calculator jumped between all these structures, which is the likely cause of any warning on its trajectory's energy.", "known_errors": ["Against 15 barriers of small molecules on Ru, Rh, Ir and NiAl, derived from measurements (three are those of functionals that match molecular beams, one of them RPBE), the mean absolute error was 0.41 eV (46% of the mean size) in rev-vdW-DF2, 0.50 (55%) in r²SCAN+rVV10, 0.35 (39%) in optB88-vdW and 0.16 (18%) in RPBE. On average rev-vdW-DF2 put the 7 from the gas 0.56 eV (77%) too low, the 5 splittings on the surface 0.29 eV (31%) too low and the 3 recombinations 0.28 eV (22%) too high. In rev-vdW-DF2, 29 differences between them of over 0.2 eV (0.87 on average) were 58% off, and 86% had the right sign. So rev-vdW-DF2 missed our pass mark (0.2 eV and 25%, with differences under 50% off and 85% right in sign). RPBE met it. Trends between faces are barely tested. No measured case had a halogen, a precursor or a large ligand, or was on Mo or a silicide.", "In all 26 whole reactions that were checked against tabulated enthalpies (of metal halides, carbonyls and RuO₄), all four methods put the way from the gaseous precursor to the film too far uphill, by a mean 1.6 to 1.9 eV a molecule (47% to 57% of the mean size). Their spread doesn't show this error, and how it's shared among the steps is unknown.", "A random 162 steps were searched again on PET-MAD alone, about three times as hard and from another seed. In rev-vdW-DF2 its top was over 0.1 eV lower (about 14% of a typical barrier) in 24, and that much higher in 11. Only 10 of the lower ones were converged saddles that lead to the products, and those were at most 0.5 eV lower.", "As a test of the program alone, VASP made r²SCAN+rVV10 single points on the same structures for 1099 steps of smaller fragments without spin. Its barriers differed from our DFT code's by a mean 0.004 eV (0.6% of their mean size), and by at most 0.03."], "outcome": "The top is a saddle that was converged on DFT's forces, with a negative curvature along its mode. DFT relaxations from its two sides gave the structures before and after it. Those could stop at 0.05 eV/Å, so either may be a shelf and no true minimum. It's the highest point of a path of several stages, not all of which DFT followed.", "top_above_the_reactants_eV": {"rev-vdW-DF2": 1.29, "r²SCAN+rVV10": 1.44, "optB88-vdW": 1.35, "RPBE": 1.17, "range": "0.27 eV, 21% of their mean size (0.15 eV without RPBE)"}, "reaction_energy_eV": {"rev-vdW-DF2": 0.04, "r²SCAN+rVV10": 0.2, "optB88-vdW": 0.0, "RPBE": 0.12, "range": "0.20 eV, of values near zero (0.20 eV without RPBE)", "signs": "too near zero to tell"}, "rates": {"about": "By transition-state theory, at kT/h over the highest in free energy of the top and the two sides, with no tunnelling, diffusion or count of equivalent paths. Where two fragments meet, a constant is per site, and is to be multiplied by both coverages. The adsorbate's atoms vibrate harmonically on a rigid slab, with imaginary modes and those under 50 cm⁻¹ raised to that, which understates the entropy of what is loosely bound.", "°C": [200, 300, 400], "forward": {"rev-vdW-DF2_zero_point_change_to_the_top_eV": -0.07, "rev-vdW-DF2_prefactor_over_the_top_at_300_°C_per_s": "2.4e+13", "log10_rate_constant_per_s": {"rev-vdW-DF2": [0.3, 2.6, 4.3], "r²SCAN+rVV10": [-1.3, 1.3, 3.2], "optB88-vdW": [-0.3, 2.1, 3.9], "RPBE": [1.5, 3.7, 5.2], "range": [2.8, 2.4, 2.0], "range_without_RPBE": [1.6, 1.3, 1.1]}}, "backward": {"rev-vdW-DF2_zero_point_change_to_the_top_eV": 0.0, "rev-vdW-DF2_prefactor_over_the_top_at_300_°C_per_s": "6.9e+13", "log10_rate_constant_per_s": {"rev-vdW-DF2": [0.4, 2.8, 4.5], "r²SCAN+rVV10": [0.6, 3.0, 4.6], "optB88-vdW": [-0.6, 2.0, 3.8], "RPBE": [2.5, 4.6, 6.0], "range": [3.1, 2.6, 2.2], "range_without_RPBE": [1.2, 1.0, 0.8]}}}, "in_rev-vdW-DF2": {"apart": {"AlH(hfac)*": "Al to 3 Al; O to 1 Al (×2); C to 1 Al", "AlH*": "Al to 4 Al and 1 Cu; H to 1 Al", "hfac*": "O to 2 Al (×2); C to 1 Al (×2); C to 2 Al"}, "along_the_path": {"before": {"eV_against_the_top_on_the_structures_mesh": -0.37, "parting_Al1–O8_Å": 1.85, "bonded": "Al to 2 Al and 1 Cu; O to 1 Al (×2); C to 1 Al"}, "top": {"eV_against_the_top_on_the_structures_mesh": 0.0, "parting_Al1–O8_Å": 2.66, "bonded": "Al to 4 Al and 1 Cu; O to 1 Al (×2); C to 1 Al"}, "after": {"eV_against_the_top_on_the_structures_mesh": -0.04, "parting_Al1–O8_Å": 3.2, "bonded": "Al to 4 Al and 1 Cu; O to 1 Al (×2); C to 1 Al"}}, "at_the_top": {"bonds_to_the_slab_Å": {"Al1–Cu(s)": [2.48], "Al1–Al(s)": [2.61, 2.78, 2.89, 3.1], "O3–Al(s)": [1.78], "C7–Al(s)": [2.18], "O8–Al(s)": [1.78]}, "own_bonds_Å": {"Al1–H2": 1.59, "O3–C4": 1.33, "C4–C5": 1.36, "C5–C7": 1.48, "C7–O8": 1.43, "C7–C9": 1.52, "C9–F10": 1.35, "C9–F11": 1.38, "C9–F12": 1.36, "C4–C13": 1.53, "C13–F14": 1.37, "C13–F15": 1.36, "C13–F16": 1.35}, "bader_charge_e": -1.94, "bader_charges_e": {"Al1": 1.16, "O3": -1.35, "C4": 0.61, "C5": -0.06, "C7": 0.04, "O8": -1.32, "C9": 1.68, "F10": -0.62, "F11": -0.66, "F12": -0.64, "C13": 1.71, "F14": -0.65, "F15": -0.62, "F16": -0.64}, "work_function_eV": {"clean": 4.06, "with_it": 4.79}, "d_band_centre_of_the_bonded_atoms_when_clean_eV": -3.81, "largest_move_of_a_slab_atom_Å": 0.52, "wavenumbers_cm-1": "27i 25 38 47 55 63 78 96 135 139 153 192 231 247 253 273 287 303 335 358 372 412 466 486 499 517 552 601 608 643 684 724 770 835 848 938 1008 1041 1065 1068 1103 1142 1166 1232 1359 1569 1862 3090", "structure_Å": "Al1 0.00 0.00 1.51; H2 0.51 0.45 2.94; O3 -4.22 -0.24 2.01; C4 -4.71 0.80 2.67; C5 -4.23 2.08 2.73; H6 -4.81 2.76 3.36; C7 -3.01 2.67 2.14; O8 -2.02 1.72 1.73; C9 -2.38 3.62 3.16; F10 -2.01 3.01 4.31; F11 -1.24 4.22 2.68; F12 -3.23 4.62 3.50; C13 -5.85 0.41 3.60; F14 -6.71 -0.48 3.02; F15 -5.38 -0.20 4.72; F16 -6.60 1.47 4.01; Cu(s) 0.16 0.38 -0.93; Al(s) -1.65 1.83 -0.01; Al(s) 1.67 2.14 0.02; Al(s) -1.48 -1.55 0.03; Al(s) 2.02 -1.20 0.02; Al(s) -3.96 -0.51 0.27; Al(s) -3.74 3.76 0.41"}}, "notes": ["Whatever has over nine atoms other than H is in a wider cell than the rest. Each energy is taken against its own cell's clean slab."], "notes_on_the_results": {"doubts": ["hfac* moves an atom of the slab by 0.89 Å, so it doesn't simply lie on the face as that was cut."]}, "run_times": ["a search for a fragment's poses with the learned potential PET-MAD (126 atoms): 2,017 s on 16 vCPUs (AMD EPYC).", "a search for a step's saddles with the learned potential PET-MAD (126 atoms): 4,030 s on 16 vCPUs (AMD EPYC).", "rev-vdW-DF2 search for a saddle and its ends in our DFT code, with the learned potential PET-MAD choosing the steps, 2 runs (126 atoms): 582 to 2,128 s each on 16 vCPUs (AMD EPYC).", "rev-vdW-DF2 relaxation of a slab in our DFT code (110 atoms): 31 s on 16 vCPUs (AMD EPYC).", "rev-vdW-DF2 single point on a slab in our DFT code, with a search for lower electronic states, 3 runs (110 to 126 atoms): 31 to 366 s each on 16 vCPUs (AMD EPYC).", "r²SCAN+rVV10 single point on a slab in our DFT code, with a search for lower electronic states, 2 runs (110 to 126 atoms): 165 to 239 s each on 16 vCPUs (AMD EPYC).", "optB88-vdW single point on a slab in our DFT code, with a search for lower electronic states, 2 runs (110 to 126 atoms): 63 to 66 s each on 16 vCPUs (AMD EPYC).", "RPBE single point on a slab in our DFT code, with a search for lower electronic states, 2 runs (110 to 126 atoms): 41 to 137 s each on 16 vCPUs (AMD EPYC).", "searches for saddles and their ends with a learned potential, and not DFT (126 atoms): 28 s on one shared H100.", "rev-vdW-DF2 force constants of an adsorbate by finite differences in our DFT code, 3 runs (126 atoms): 890 to 1,325 s each on 16 vCPUs (AMD EPYC)."]}